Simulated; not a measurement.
{"formula": "TaSe2", "space_group": "P6_3/mmc", "property": "barrier to an ion's migration", "of": {"ion": "Se", "charge": -2, "mechanism": "vacancy", "path": "the easiest"}, "method": {"name": "HSE06 in a supercell, on paths from nudged elastic bands in the learned potential PET-OMat", "program": "The DFT code, with UPET 0.3.1 and ASE 3.30 for the paths", "known_error": "In our tests on 21 barriers of charged defects in insulators, nearly all of them vacancies, HSE06 missed the measured one by 0.16 eV on average and was too low in 17, where r²SCAN missed by 0.13 eV; none of those tests was on a magnet."}, "notes": ["The values leave out spin–orbit coupling.", "The remaining notes are on the crystal's structure and ground state.", "The ground state's band edges weren't searched for again with spin–orbit coupling, so its gap with that may be too wide. The ground state's two gaps alone don't show whether spin–orbit coupling has inverted the bands.", "The magnetic orders were compared without spin–orbit coupling, which is strong on Ta, and can change which is lowest.", "r²SCAN+rVV10 can choose the wrong magnetic order, or give one to a crystal that really has none."], "caution": "The crystal's structure or ground state is in some doubt; see the notes after the results.", "values": {"barrier_eV": null}, "structure": {"cell": {"a": 3.453, "c": 12.928}, "sites": [["Ta", "2b", 0, 0, 0.25], ["Se", "4f", "1/3", "2/3", 0.1211]], "relaxed_in": "r²SCAN+rVV10", "starting_structure": "a measured one from the Crystallography Open Database"}, "ground_state": {"method": "r²SCAN+rVV10", "program": "dft", "energy_above_hull_meV_per_atom": 0, "magnetic_order": "antiferromagnetic"}, "notes_on_the_results": {"notes": ["No barrier is given, since with the charge of Se as a simple ion, the vacancy's supercell has no gap left in HSE06, so either that isn't its charge, a level is partly filled, or the supercell is too small.", "The search ran in the learned potential PET-OMat, in a supercell of 96 atoms that repeats every 12.9 Å, with the crystal's lattice held. The vacancy and its saddles were then relaxed again in a cell of 288 atoms (18.9 Å), whose energies are given. The potential has no notion of charge.", "Energies are counted from the vacancy's lowest form. The hops are one of 3.33 Å along c, with its saddle at 0.24 eV; one of 3.45 Å along a, at 1.33 eV; one of 3.71 Å, at 3.53 eV; one of 5.07 Å, at 4.28 eV; one of 4.80 Å, at 4.40 eV.", "As the potential relaxes them, without DFT, the hops that it followed to a saddle cross the crystal in the ab plane at 1.33 eV. That figure doesn't count as a value. Every barrier, place, length and energy so far, but the perfect crystal's, comes from structures that the learned potential relaxed and DFT didn't.", "r²SCAN+rVV10 by the DFT code ran first, and put the saddle that seems to limit the path at 1.51 eV, with no correction for the cell's size. That isn't HSE06's value. In DFT, the vacancy is made by removing Se²⁻, against a uniform background charge, so no polaron goes with it.", "In the supercell the potential has 1.33 eV for the saddle that limits its own easiest path, and on the same structures, with no atom moved, a second potential, MACE-MPA-0, has 1.27 eV.", "The remaining notes are on the crystal's structure and ground state.", "Calculated moments can open a gap as narrow as this crystal's in one that is really a metal, as r²SCAN's do in TaSe₂, though a real gap may also be wider."]}, "run_times": {"this_property": ["PBEsol+U single point (24 atoms, 6 k-points, spin-polarised): 26 s on 4 vCPUs (Intel Xeon).", "HSE06 single point, 2 runs (24 atoms, 4 k-points, spin-polarised): 1.8 to 2.6 min each on 16 vCPUs (AMD EPYC).", "HSE06 single point, 2 runs (95 atoms, 2×2×2 k-mesh, spin-polarised, charged cell): 3.5 to 7.6 h each on 32 vCPUs.", "r²SCAN+rVV10 single point (24 atoms, 4 k-points, spin-polarised): 50 s on 4 vCPUs (AMD EPYC).", "r²SCAN+rVV10 single point, 12 runs (95 atoms, 2×2×2 k-mesh, spin-polarised, charged cell): 8.8 to 89 min each on 16 vCPUs, summing to 6.3 h.", "r²SCAN+rVV10 single point (95 atoms, 2×2×2 k-mesh, spin-polarised, charged cell): 2.2 h on 32 vCPUs (Intel Xeon).", "The learned potential PET-OMat, relaxations and nudged elastic bands for a vacancy's hops, then single points of the smaller cell in MACE-MPA-0 (95 atoms, at least 5 paths, minima and saddles relaxed again with 287 atoms): 6.2 min on 16 vCPUs (AMD EPYC).", "The learned potential PET-OMat, finite-difference Hessian to precondition DFT's steps, 2 runs (95 atoms): 49 to 54 s each on 4 vCPUs (AMD EPYC).", "r²SCAN+rVV10 single point, with its SCF unconverged (95 atoms, 2×2×2 k-mesh, spin-polarised, charged cell): 96 min on 16 vCPUs (AMD EPYC).", "The DFT code, check of an input that wasn't run, unfinished: 65 s on 32 vCPUs (AMD EPYC).", "Together these used 557 vCPU-hours."]}}